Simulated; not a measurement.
{"material": "Fm-3m TiC(100) on P6₃/mmc PtSb(10-11)", "family": "joints between two conductors", "design": {"substrate": "PtSb", "film": "TiC", "fit": 1}, "method": "One abrupt interface between two stoichiometric slabs in vacuum, at 0 K, with the film strained to the substrate. Indices are on the axes of each space group's standard setting. Each crystal was relaxed beforehand in r²SCAN+rVV10 in VASP. The learned potential PET-MAD ranked its faces and endings, and with D3 chose the arrangement, and but for magnetic metals and some other magnets set the film's thinning and inner displacements and each slab's far face, which DFT holds as they are. r²SCAN+rVV10 in our DFT code (PAW, 480 eV, dipole correction) relaxed up to 6 Å on each side of the interface, and the same atoms of each slab alone, for up to three pairs of endings. The values are those of the pair with the highest work of separation less the cost of its two cuts, which is the potential's less what the bare slabs gain in DFT.", "check_against_measurements": {"summary": "The works were compared with published values for 30 pairs. The 6 pairs of solid elements, whose values rest on estimated surface energies, were 0.27 J/m² off (root mean square), but the 24 of a metal on a carbide, nitride or boride, mostly measured as liquid drops and then raised by 28% (the median by which the solid metals' calculated surface energies exceed their liquids' measured surface tensions), were 1.3 J/m² too high on average, and their differences hardly beat predicting none (1.15 against 1.26 J/m²). The work functions of 41 faces, nearly all of elements, were 0.31 eV off, and 0.11 eV too low on average. Works between other compounds, and the distance, are unchecked. About a fifth of the library was added after this comparison: most of its magnets, ordered alloys and semimetals, every crystal of over 24 atoms, and those with Pr, Nd or a noble gas.", "properties": {"work of separation": {"bar": "missed, with an error in a change of 1.18 J/m², against a bar of 0.45 and 1.44 for predicting no change", "least_change_taken_as_resolved": "1.45 J/m²"}, "contact potential": {"bar": "missed, with an error in a change of 0.41 eV, against a bar of 0.30 and 0.82 for predicting no change", "least_change_taken_as_resolved": "0.45 eV"}}}, "warnings": ["Nothing tests how far the two crystals would react in time, or whether this interface could be grown. Other faces, endings or oxygen contents can give very different values."], "substrate": {"formula": "PtSb", "space_group": "P6_3/mmc", "lattice_lengths_A": [4.16, 4.16, 5.52], "face": "(10-11)", "cells_in_the_ending": 1, "outer_planes_before_relaxing": "Pt, PtSb at 1.4 Å, Sb at 1.8 Å", "on_the_relaxed_bare_face": "each element's outermost atom lies at a depth of 0.0 Å for Pt and 0.7 Å for Sb", "bare_work_function_eV": 5.02}, "film": {"formula": "TiC", "space_group": "Fm-3m", "lattice_lengths_A": [4.326, 4.326, 4.326], "face": "(100)", "cells_in_the_ending": 1, "outer_planes_before_relaxing": "TiC, TiC at 2.2 Å", "on_the_relaxed_bare_face": "each element's outermost atom lies at a depth of 0.0 Å for C and 0.1 Å for Ti", "note": "The lattice lengths are the unstrained crystal's, and the bare levels the strained film's.", "bare_work_function_eV": 4.56}, "fit": "3 cells of TiC(100) on 1 of PtSb(10-11), with [001] along [1-210], in 27.4 Å² and 52 atoms; the film is strained by +1.6% and −3.8% in the plane and +0.8% along its normal", "values": {"work_of_separation_J_per_m2": 2.0, "shortest_distance_across_A": 2.02, "contact_potential_eV": -0.46}, "standard_errors": {}, "definitions": {"work_of_separation_J_per_m2": "The energy to part the interface into two relaxed slabs, with the film still strained.", "shortest_distance_across_A": "The shortest distance between an atom of the substrate and one of the film.", "contact_potential_eV": "The film's work function less the substrate's, on the bare faces that join."}, "search": ["the learned potential PET-MAD, with D3's dispersion, relaxed 32 placings of 2 pairs of endings, and has a work of separation of 2.30 J/m² for this one", "PtSb ends, before relaxing and in one cell of its face, in Pt, PtSb at 1.4 Å, Sb at 1.8 Å", "TiC ends, before relaxing and in one cell of its face, in TiC, TiC at 2.2 Å"], "other_endings": ["in the same DFT with PtSb ending in PtSb, Sb at 0.5 Å, Pt at 1.8 Å, which ranks 0.47 J/m² behind: contact potential −0.15 eV and work of separation 1.53 J/m², with a bare work function of 4.71 eV for PtSb and C–Pt nearest across (its joined cell's furthest atom, of Pt, moved 0.32 Å)"], "bonding": "shortest distance across 2.02 Å (C–Pt, the film's atom first); contacts within 1.17 times their covalent radii and 0.7 Å of both atoms' shortest: C–Pt 3.6 per nm² at 2.02 Å, Ti–Sb 3.6 per nm² at 3.04 Å, Ti–Pt 3.6 per nm² at 3.42 Å", "structure": {"cell_A": [[4.16, 0.0, 0.0], [-2.08, 6.592, 0.0], [0.0, 0.0, 38.4]], "symbols": "Sb Pt Sb Pt Sb Pt Sb Pt Sb Pt Sb Pt Sb Pt Sb Pt Ti C Ti C Ti C Ti C Ti C Ti C Ti C Ti C Ti C Ti C Ti C Ti C Ti C Ti C Ti C Ti C Ti C Ti C", "substrate_atoms": 16, "positions_from_the_learned_potential_A": [[2.08, 1.45, 7.5], [-0.0, 3.22, 7.96], [2.08, 4.87, 7.95], [-0.01, 0.74, 9.23], [0.0, 3.17, 10.55], [2.08, 4.98, 10.72], [2.08, 0.21, 10.96], [2.08, 2.65, 12.27], [2.09, 5.1, 13.53], [2.09, 0.32, 13.75], [0.01, 2.12, 13.98], [0.01, 4.57, 15.25], [2.1, 0.44, 16.49], [0.02, 2.25, 16.68], [2.09, 4.01, 17.05], [2.09, 6.53, 18.07], [2.1, 6.53, 30.8], [0.02, 6.53, 30.9], [0.02, 6.53, 28.69], [2.1, 6.53, 28.71], [2.1, 6.53, 26.53], [0.02, 6.53, 26.54], [0.02, 6.53, 24.37], [2.1, 6.53, 24.36], [2.1, 6.53, 22.2], [0.02, 6.53, 22.18], [0.02, 6.53, 20.1], [2.1, 6.51, 20.08], [0.02, 4.33, 30.8], [2.1, 4.33, 30.9], [2.1, 4.33, 28.69], [0.02, 4.33, 28.71], [0.02, 4.33, 26.53], [2.1, 4.33, 26.54], [2.1, 4.33, 24.37], [0.02, 4.33, 24.36], [0.02, 4.32, 22.21], [2.1, 4.33, 22.19], [2.1, 4.3, 20.07], [0.02, 4.32, 20.03], [2.1, 2.13, 30.8], [0.02, 2.13, 30.9], [0.02, 2.14, 28.69], [2.1, 2.13, 28.71], [2.1, 2.13, 26.53], [0.02, 2.13, 26.54], [0.02, 2.13, 24.36], [2.1, 2.13, 24.36], [2.1, 2.14, 22.21], [0.02, 2.14, 22.17], [0.02, 2.19, 20.04], [2.1, 2.13, 20.03]], "relaxed_positions_A": [[2.08, 1.45, 7.5], [-0.0, 3.22, 7.96], [2.08, 4.87, 7.95], [-0.01, 0.74, 9.23], [0.0, 3.17, 10.55], [2.08, 4.98, 10.72], [2.08, 0.21, 10.96], [2.08, 2.65, 12.27], [2.09, 5.14, 13.54], [2.1, 0.35, 13.78], [0.01, 2.15, 13.97], [-0.0, 4.62, 15.27], [2.09, 0.48, 16.54], [0.01, 2.28, 16.65], [2.09, 4.0, 17.07], [2.09, 6.52, 18.06], [2.09, 6.53, 30.82], [0.01, 6.53, 30.92], [0.01, 6.53, 28.71], [2.09, 6.53, 28.73], [2.09, 6.53, 26.55], [0.01, 6.53, 26.56], [0.01, 6.53, 24.39], [2.09, 6.53, 24.38], [2.09, 6.53, 22.23], [0.01, 6.53, 22.19], [0.01, 6.53, 20.11], [2.09, 6.51, 20.08], [0.01, 4.33, 30.82], [2.09, 4.33, 30.92], [2.09, 4.33, 28.71], [0.01, 4.33, 28.73], [0.01, 4.33, 26.55], [2.09, 4.33, 26.56], [2.09, 4.33, 24.39], [0.01, 4.33, 24.38], [0.01, 4.33, 22.23], [2.09, 4.33, 22.21], [2.09, 4.31, 20.1], [0.01, 4.3, 20.05], [2.09, 2.13, 30.82], [0.01, 2.13, 30.92], [0.01, 2.14, 28.71], [2.09, 2.13, 28.73], [2.09, 2.13, 26.55], [0.01, 2.13, 26.56], [0.01, 2.13, 24.38], [2.09, 2.13, 24.38], [2.09, 2.13, 22.23], [0.01, 2.13, 22.2], [0.01, 2.17, 20.08], [2.09, 2.14, 20.04]], "largest_force_eV_per_A": 0.012}, "run_times": ["structure search with the learned potential PET-MAD and D3 (52 atoms): 144 s on 16 vCPUs (AMD EPYC).", "r²SCAN+rVV10 relaxation of a slab in our DFT code, 5 runs (16 to 52 atoms): 33 to 129 s each on 16 vCPUs (AMD EPYC, Intel Xeon).", "r²SCAN+rVV10 single point of a slab in our DFT code, 5 runs (16 to 52 atoms): 22 to 285 s each on 16 vCPUs (AMD EPYC, Intel Xeon)."]}